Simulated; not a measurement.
{"formula": "NdCdCr2O8", "space_group": "I-4m2", "property": "refractive index and optical absorption", "method": {"name": "r²SCAN+U by independent particles, moved to HSE06's gap, without excitons, local fields, phonons or spin–orbit coupling", "program": "our DFT code", "known_error": "We have no test on magnets or with 4f electrons held in the core, and in our tests on 54 other crystals with direct gaps over 1.2 eV, it missed the refractive index measured below the gap by 3% on average."}, "notes": ["HSE06 can hold up moments and open a false gap in a compound that is really a metal, as many with one d electron or a mixed valence are.", "The onsets share the error of HSE06's gap. In our tests on 44 magnetic insulators of 3d metals, HSE06 missed the measured gap, mostly an edge of absorption, by 0.7 eV on average, and was usually too wide.", "The remaining notes are on the crystal's structure and ground state.", "Nd is calculated as trivalent, with its 4f electrons held in the core, so their moment and levels are left out. Its PAW file is pslibrary's, regenerated with an added f projector that was set by agreement with VASP.", "r²SCAN+U can choose the wrong magnetic order, or give one to a crystal that really has none."], "caution": "Some of these results are doubtful; see the notes after them.", "values": {"refractive_index_at_long_wavelengths": 2.22, "electronic_permittivity": 4.93, "refractive_index_at_589_nm": 1.94, "refractive_index_at_589_nm_by_polarisation": {"across c": 1.5, "along c": 2.74}, "birefringence_at_long_wavelengths": 0.204, "birefringence_at_589_nm": 1.956, "abbe_number": null, "onset_of_direct_absorption_at_1_per_μm_eV": 1.88, "onset_above_band_gap_eV": 0.17, "onset_of_direct_absorption_at_10_per_μm_eV": 1.99, "direct_absorption_at_589_nm_per_μm": 36, "efficiency_of_an_ideal_solar_cell_0.5_μm_thick_by_direct_absorption_percent": 17.2}, "structure": {"cell": {"a": 7.264, "c": 6.323}, "sites": [["Nd", "2a", 0, 0, 0], ["Cd", "2c", 0, 0.5, 0.25], ["Cr", "2b", 0, 0, 0.5], ["Cr", "2d", 0, 0.5, 0.75], ["O", "8i", 0.1786, 0, 0.6601], ["O", "8i", 0.3178, 0, 0.0842]], "relaxed_in": "r²SCAN+U (U = 1 eV on Cr)", "starting_structure": "a calculated one from the Alexandria database"}, "ground_state": {"method": "r²SCAN+U", "program": "our DFT code", "energy_above_hull_meV_per_atom": 30, "magnetic_order_without_4f_moments": "antiferromagnetic"}, "notes_on_the_results": {"notes": ["Every transition is moved up by 1.42 eV, which makes the least direct gap 1.74 eV, as in HSE06. The band gap in HSE06 is 1.71 eV, and without phonons nothing is absorbed between the two.", "The transition across r²SCAN+U's least direct gap is forbidden or nearly so: its Kane energy 2|p|²/m is under 0.01 eV. The first transition at that point whose mean Kane energy is 1 eV or more lies 2.81 eV higher.", "Some polarisation reaches 1 per μm at 1.82 eV, and at 1.96 eV all of them do, a spread of 0.15 eV. By axis, it is first reached at 1.84 eV across c and 1.91 eV along c.", "Up to 9 eV, the mean ε₂, smoothed by 0.1 eV, has 7 peaks, of which the lowest in energy and the most prominent are 4.8 at 2.1 eV, 1.7 at 3.0 eV, 4.5 at 5.3 eV and 5.9 at 7.4 eV.", "Light of 589 nm lies above the direct gap, so the index there is the real part of a complex one, which we haven't tested and which can change fast with the wavelength. The mean index doesn't rise from 656 nm to 486, where it is 2.78 and 2.03, so it has no Abbe number.", "The mean indices, the absorption, its onsets and the efficiency are from n and k averaged over the three principal polarisations, whose permittivities are the eigenvalues of the complex tensor. The electronic permittivity is the mean of those eigenvalues in the static limit, and so needn't be the mean index squared. At 589 nm the three polarisations have indices of 1.13, 1.62 and 3.07, and coefficients 4πk/λ of 52, 35 and 20 per μm. The calculated state has less symmetry than the space group, so the principal polarisations aren't those that the space group singles out, and this spectrum is that of one domain. A figure across c is from ε averaged over that plane. The onsets that are given for single polarisations are for linear ones, which needn't be these. Where the polarisations differ much, a real film or powder can be far from their mean, depending on its grains' size and orientation. Strong transitions at lower photon energies push at least one polarisation's ε₁ near or below zero there. Local fields and those transitions' lifetimes would move and weaken that resonance, so the values at this wavelength are only rough.", "Sunlight (AM1.5G) offers 22.2 mA/cm² above the band gap of 1.71 eV, of which a film 500 nm thick on a mirror, with no reflection at its front, absorbs 13.4. With only the radiative loss of a perfect absorber with that gap, a film's efficiency would be 17.2%. That is as uncertain as the absorption near the edge.", "The shift exceeds the gap that it corrects, so the strength of the absorption near the edge is uncertain. Where that absorption is strong, the index is uncertain too, even at long wavelengths. In a magnet one shift for all transitions is crude, and those within an ion's own shell, which colour many such crystals, are missing. Its magnetic order, with its orbitals, has less symmetry than the given structure, and so adds to any difference between polarisations. Domains, or warmth, would average that part out. The 4f electrons of Nd are held in the core, so every transition from or to them is missing, and the real crystal can absorb light below these onsets.", "The order of its spins splits polarisations that the given structure makes alike, so the spread of the onsets is unsure, and the birefringence may owe something to that order.", "The remaining notes are on the crystal's structure and ground state.", "In our tests on oxides of tetravalent or pentavalent Cr, so narrow a gap in r²SCAN with a U was typically a quarter of HSE06's. So it may be several times too narrow, though the only one that we could set against measurement was too wide."]}, "run_times": {"this_property": ["Our DFT code, HSE06 single point with band energies (24 atoms, 30 k-points, bands at 5 k-points, spin-polarised): 12 min on 16 vCPUs (Intel Xeon).", "Our DFT code, r²SCAN+U single point with independent-particle optics (24 atoms, 256 k-points, 209 bands, k·p interpolation between the k-points, spin-polarised): 6.0 min on 16 vCPUs (Intel Xeon).", "Our DFT code, r²SCAN+U single point with independent-particle optics (24 atoms, 256 k-points, 1 k-point for the optics, 58 empty bands, spin-polarised): 3.8 min on 16 vCPUs (Intel Xeon).", "Together these used 5.7 vCPU-hours."]}}